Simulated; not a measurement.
{"formula": "Mg(OH)F", "space_group": "Pnma", "property": "infrared spectrum", "method": {"name": "r²SCAN, from the harmonic vibrations at Γ and the Born charges", "program": "dft", "known_error": "In our tests of r²SCAN on 200 measured infrared and Raman lines of 41 crystals, half of the frequencies were within 1.6% and nine in ten within 7%, soft ones worst, but no intensity was compared with a measurement."}, "notes": ["By symmetry, the optical modes are 8Ag + 4B1g + 8B2g + 4B3g, seen in Raman spectra alone; 7B1u + 3B2u + 7B3u, seen in infrared spectra alone; and 4Au, seen in neither.", "Only a few kinds of bond are examined in naming a mode's motion, so it may also stretch others.", "The lines are at their harmonic, transverse frequencies. Stability away from Γ wasn't calculated. Intensities are areas, averaged over directions and for a mole of the formula as it's written. A relative one has the largest as 100, and is null where symmetry forbids the line. Brackets give the direction of the field that is absorbed. Only the main shares of the kinetic energy are given.", "Harmonic stretches of bonds to H lie several per cent above the real ones.", "The remaining notes are on the crystal's structure and ground state.", "The gap in r²SCAN is typically 20 to 30% too narrow, by our tests."], "caution": "Some of these results are doubtful; see the notes after them.", "structure": {"cell": {"a": 10.104, "b": 3.083, "c": 4.614}, "sites": [["Mg", "4c", 0.1321, 0.25, 0.0072], ["O", "4c", 0.4528, 0.25, 0.2823], ["H", "4c", 0.4349, 0.25, 0.0777], ["F", "4c", 0.2923, 0.25, 0.7474]], "relaxed_in": "r²SCAN", "starting_structure": "a measured one from the Crystallography Open Database"}, "values": {"infrared_active_lines": 17, "strongest_line_cm-1": 401, "its_intensity_km_per_mol": 280, "total_intensity_km_per_mol": 1535, "highest_polar_longitudinal_frequency_cm-1": 3830, "lines": [{"frequency_cm-1": 87, "symmetry": "Ag", "relative_intensity": null, "raman_active": true, "kinetic_energy": "F 63%, Mg 24%"}, {"frequency_cm-1": 133, "symmetry": "Au", "relative_intensity": null, "raman_active": false, "kinetic_energy": "Mg 49%, O 36%"}, {"frequency_cm-1": 147, "symmetry": "B3g", "relative_intensity": null, "raman_active": true, "kinetic_energy": "F 50%, Mg 37%"}, {"frequency_cm-1": 168, "symmetry": "B3u (∥ a)", "relative_intensity": 0, "raman_active": false, "kinetic_energy": "O 46%, Mg 39%"}, {"frequency_cm-1": 195, "symmetry": "B1u (∥ c)", "relative_intensity": 7, "raman_active": false, "kinetic_energy": "F 75%, O 17%"}, {"frequency_cm-1": 211, "symmetry": "B1g", "relative_intensity": null, "raman_active": true, "kinetic_energy": "Mg 54%, F 24%, O 22%"}, {"frequency_cm-1": 225, "symmetry": "B2g", "relative_intensity": null, "raman_active": true, "kinetic_energy": "F 78%, Mg 21%"}, {"frequency_cm-1": 237, "symmetry": "Ag", "relative_intensity": null, "raman_active": true, "kinetic_energy": "F 55%, Mg 42%"}, {"frequency_cm-1": 237, "symmetry": "B1u (∥ c)", "relative_intensity": 0, "raman_active": false, "kinetic_energy": "Mg 52%, O 43%"}, {"frequency_cm-1": 252, "symmetry": "B2g", "relative_intensity": null, "raman_active": true, "kinetic_energy": "Mg 39%, O 31%, F 26%"}, {"frequency_cm-1": 256, "symmetry": "B3u (∥ a)", "relative_intensity": 29, "raman_active": false, "kinetic_energy": "F 71%"}, {"frequency_cm-1": 268, "symmetry": "B1g", "relative_intensity": null, "raman_active": true, "kinetic_energy": "F 67%, O 29%", "motion": "stretches Mg–F"}, {"frequency_cm-1": 272, "symmetry": "B2u (∥ b)", "relative_intensity": 10, "raman_active": false, "kinetic_energy": "F 65%, O 27%", "motion": "stretches Mg–F"}, {"frequency_cm-1": 275, "symmetry": "Au", "relative_intensity": null, "raman_active": false, "kinetic_energy": "F 82%, O 17%", "motion": "stretches Mg–F"}, {"frequency_cm-1": 278, "symmetry": "B3g", "relative_intensity": null, "raman_active": true, "kinetic_energy": "F 45%, O 37%, Mg 18%", "motion": "stretches Mg–F"}, {"frequency_cm-1": 352, "symmetry": "B2g", "relative_intensity": null, "raman_active": true, "kinetic_energy": "Mg 66%, F 34%"}, {"frequency_cm-1": 352, "symmetry": "Ag", "relative_intensity": null, "raman_active": true, "kinetic_energy": "O 54%, F 41%", "motion": "shifts OH groups"}, {"frequency_cm-1": 369, "symmetry": "B1u (∥ c)", "relative_intensity": 0, "raman_active": false, "kinetic_energy": "F 60%, O 17%", "motion": "stretches Mg–F"}, {"frequency_cm-1": 389, "symmetry": "Ag", "relative_intensity": null, "raman_active": true, "kinetic_energy": "Mg 69%, O 23%", "motion": "stretches Mg–F"}, {"frequency_cm-1": 398, "symmetry": "B2g", "relative_intensity": null, "raman_active": true, "kinetic_energy": "O 74%", "motion": "shifts OH groups"}, {"frequency_cm-1": 401, "symmetry": "B2u (∥ b)", "relative_intensity": 100, "raman_active": false, "kinetic_energy": "Mg 52%, O 43%", "motion": "stretches Mg–O"}, {"frequency_cm-1": 402, "symmetry": "B3u (∥ a)", "relative_intensity": 76, "raman_active": false, "kinetic_energy": "Mg 51%, O 29%, F 16%", "motion": "stretches Mg–O and Mg–F"}, {"frequency_cm-1": 405, "symmetry": "Au", "relative_intensity": null, "raman_active": false, "kinetic_energy": "Mg 50%, O 43%", "motion": "stretches Mg–O"}, {"frequency_cm-1": 411, "symmetry": "B3g", "relative_intensity": null, "raman_active": true, "kinetic_energy": "O 49%, Mg 45%", "motion": "stretches Mg–O"}, {"frequency_cm-1": 416, "symmetry": "B1g", "relative_intensity": null, "raman_active": true, "kinetic_energy": "O 48%, Mg 42%", "motion": "stretches Mg–O"}, {"frequency_cm-1": 424, "symmetry": "B1u (∥ c)", "relative_intensity": 68, "raman_active": false, "kinetic_energy": "Mg 49%, F 25%, O 19%", "motion": "stretches Mg–F"}, {"frequency_cm-1": 427, "symmetry": "Ag", "relative_intensity": null, "raman_active": true, "kinetic_energy": "Mg 41%, F 28%, O 24%", "motion": "stretches Mg–F and Mg–O"}, {"frequency_cm-1": 445, "symmetry": "B3u (∥ a)", "relative_intensity": 5, "raman_active": false, "kinetic_energy": "F 50%, Mg 24%, O 20%", "motion": "stretches Mg–F"}, {"frequency_cm-1": 491, "symmetry": "B1u (∥ c)", "relative_intensity": 17, "raman_active": false, "kinetic_energy": "O 52%, Mg 34%", "motion": "shifts OH groups"}, {"frequency_cm-1": 491, "symmetry": "B3u (∥ a)", "relative_intensity": 3, "raman_active": false, "kinetic_energy": "O 48%, Mg 33%, F 16%", "motion": "stretches Mg–O"}, {"frequency_cm-1": 492, "symmetry": "B2g", "relative_intensity": null, "raman_active": true, "kinetic_energy": "O 72%, F 19%", "motion": "shifts OH groups"}, {"frequency_cm-1": 500, "symmetry": "Ag", "relative_intensity": null, "raman_active": true, "kinetic_energy": "O 72%, Mg 17%", "motion": "shifts OH groups"}, {"frequency_cm-1": 548, "symmetry": "B2g", "relative_intensity": null, "raman_active": true, "kinetic_energy": "Mg 54%, F 33%", "motion": "stretches Mg–F"}, {"frequency_cm-1": 556, "symmetry": "B2u (∥ b)", "relative_intensity": 71, "raman_active": false, "kinetic_energy": "H 96%", "motion": "turns OH groups"}, {"frequency_cm-1": 556, "symmetry": "Au", "relative_intensity": null, "raman_active": false, "kinetic_energy": "H 96%", "motion": "turns OH groups"}, {"frequency_cm-1": 683, "symmetry": "B3u (∥ a)", "relative_intensity": 70, "raman_active": false, "kinetic_energy": "H 81%", "motion": "turns OH groups"}, {"frequency_cm-1": 806, "symmetry": "B1g", "relative_intensity": null, "raman_active": true, "kinetic_energy": "H 98%", "motion": "turns OH groups"}, {"frequency_cm-1": 806, "symmetry": "B3g", "relative_intensity": null, "raman_active": true, "kinetic_energy": "H 99%", "motion": "turns OH groups"}, {"frequency_cm-1": 811, "symmetry": "B1u (∥ c)", "relative_intensity": 1, "raman_active": false, "kinetic_energy": "H 70%, O 20%", "motion": "turns OH groups"}, {"frequency_cm-1": 834, "symmetry": "Ag", "relative_intensity": null, "raman_active": true, "kinetic_energy": "H 90%", "motion": "turns OH groups"}, {"frequency_cm-1": 839, "symmetry": "B2g", "relative_intensity": null, "raman_active": true, "kinetic_energy": "H 89%", "motion": "turns OH groups"}, {"frequency_cm-1": 3790, "symmetry": "Ag", "relative_intensity": null, "raman_active": true, "kinetic_energy": "H 94%", "motion": "stretches O–H"}, {"frequency_cm-1": 3792, "symmetry": "B2g", "relative_intensity": null, "raman_active": true, "kinetic_energy": "H 94%", "motion": "stretches O–H"}, {"frequency_cm-1": 3810, "symmetry": "B1u (∥ c)", "relative_intensity": 85, "raman_active": false, "kinetic_energy": "H 94%", "motion": "stretches O–H"}, {"frequency_cm-1": 3813, "symmetry": "B3u (∥ a)", "relative_intensity": 4, "raman_active": false, "kinetic_energy": "H 94%", "motion": "stretches O–H"}]}, "ground_state": {"method": "r²SCAN", "program": "dft", "energy_above_hull_meV_per_atom": 0, "magnetic_order": "none"}, "notes_on_the_results": {"notes": ["The second strongest line, at 3810 cm⁻¹, is 85% as strong as the strongest, so a small error could make them change places.", "The Born charges, as means over directions and each element's atoms, are 2.00 for Mg, −1.33 for O, 0.43 for H and −1.10 for F."]}, "run_times": {"this_property": ["r²SCAN DFPT Γ-point phonons, permittivity and Born charges with their ground state (16 atoms, 64 k-points, further k-points of its own for the field's response): 24 s on 16 vCPUs (AMD EPYC)."]}}